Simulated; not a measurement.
{"formula": "MnNi", "space_group": "Pm-3m", "property": "optical response and colour of a metal", "method": {"name": "r²SCAN", "program": "dft", "known_error": "In our tests on 21 metals, its reflectance near 633 nm missed the measured one by 4 percentage points in the median, but by 19 to 28 in copper, TiN and AuAl₂, and in an earlier test by 38 in VN."}, "notes": ["The spectrum is that of independent particles, without local fields or spin–orbit coupling. The free electrons' damping isn't calculated, but taken as 0.1 eV. The transitions between bands are smeared by 0.1 eV, and their lifetimes, which would smooth peaks and dips, are left out.", "A reflectance is a flat surface's at normal incidence, and the colour is that of its mirror reflection in daylight. They and ε are means over polarisations. The film is free-standing and has that mean ε, and the sunlight is AM1.5G. The sphere is far smaller than the wavelength, and a value for a range is a mean over photon energy. The dip is the lowest clear local minimum from 390 to 750 nm, and its place is only rough.", "These are the figures of the magnetic order that is given, and can change much with that order. The plasma energy and colour can be far off if the moments are false.", "The lowest plasmon is taken as the first energy at which ε₁ rises through zero with an ε₂ under 2, or under 5 if that zero is sharp. The strongest peak of energy loss can lie far higher.", "The remaining notes are on the crystal's structure and ground state.", "r²SCAN can give a metal moments that are too large, or that the real one lacks, and can choose the wrong order.", "r²SCAN's large moments on Mn made several metals' volumes over 5% too large in our tests."], "caution": "The crystal's structure or ground state is in some doubt; see the notes after the results.", "values": {"unscreened_plasma_energy_of_free_electrons_eV": 6.28, "lowest_plasmon_eV": 7.68, "interband_onset_eV": null, "reflectance_percent": {"450 nm": 36, "550 nm": 48, "633 nm": 52, "650 nm": 53}, "permittivity_at_633_nm": {"ε1": -2.4, "ε2": 15}, "dip_in_reflectance": {"wavelength_nm": 460, "reflectance_percent": 36}, "interband_ε2": {"0.5 eV": 22, "0.75 eV": 4.1, "1 eV": 5.8, "1.25 eV": 9.6, "1.5 eV": 16, "2 eV": 14, "3 eV": 10, "5 eV": 7.5}, "plasmonic_quality_−ε1/ε2_at_633_nm": 0.16, "colour_CIELAB": {"L*": 74, "a*": 1, "b*": 12, "C*": 12}, "sunlight_absorbed_by_an_opaque_piece_percent": 43, "daylight_through_a_10_nm_film_percent": 35, "absorption_of_a_small_sphere_in_water_um2_per_um3": {"400 to 700 nm": 19, "700 to 1350 nm": 8.3}, "mean_interband_ε2_from_800_to_2500_nm": 9.2}, "structure": {"cell": {"a": 2.921}, "sites": [["Mn", "1a", 0, 0, 0], ["Ni", "1b", 0.5, 0.5, 0.5]], "relaxed_in": "r²SCAN", "starting_structure": "a calculated one from the Alexandria database"}, "ground_state": {"method": "r²SCAN", "program": "dft", "energy_above_hull_meV_per_atom": 0, "magnetic_order": "ferromagnetic"}, "notes_on_the_results": {"notes": ["The mean ε₁ first rises through zero at 2.47 eV, but with an ε₂ of 9.8 that is too damped to count as a plasmon. The lowest zero that is sharp, or has little loss, is the plasmon at 7.68 eV.", "Up to 8 eV, the mean ε₂ of the transitions between bands has local peaks of 17 at 1.6 eV, 16 at 3.6 eV and 19 at 4.2 eV. It is already over 1 at 0.3 eV, the lowest energy that is looked at, so no onset is given. A clear window, in which it stays under 1 just above the plasmon, is looked for only where the plasmon lies under 5 eV.", "Between 0.5 and 5 eV, a small sphere of it in water absorbs with its most prominent peak at 2.52 eV, where its cross-section for each volume is 24 μm² per μm³ and ε is 0.63 + 9.3i. By 5 eV that cross-section has risen further, to 60. The sphere's plasmon needs ε₁ near −3.5 and a small ε₂.", "The remaining notes are on the crystal's structure and ground state.", "The crystal's relaxation moved far from the starting structure.", "The crystal's relaxation began in space group Pmma with 4 atoms in the primitive cell, and ended within 0.03 Å of the higher symmetry of space group Pm-3m."]}, "run_times": {"this_property": ["r²SCAN single point with independent-particle optics (2 atoms, 8,192 k-points, 19 empty bands, k·p interpolation between the k-points, spin-polarised): 23 min on 4 vCPUs (Intel Xeon)."]}}